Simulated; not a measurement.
{"formula": "CaPtSi", "space_group": "P2_13", "property": "surface energy and work function", "of": {"face": "(1 0 0)", "termination": "Pt, with Ca at 0.30 Å beneath it as cut"}, "method": {"name": "r²SCAN on a slab", "program": "dft", "known_error": "In our r²SCAN tests, work functions were 0.2 eV too low on average and up to 0.7 (37 faces of 16 crystals), and five elements' mean surface energies within 21% of measurement; compounds' are untested."}, "notes": ["The surface stress is rough: in our test on one face of a metal, it went from 0.8 to 1.9 N/m with the mesh and the thickness.", "The cut breaks 9.9 Ca–Ca (3.89 Å), 9.9 Ca–Pt (3.17 Å), 9.9 Ca–Si (3.20 to 3.22 Å) and 5.0 Pt–Si (2.31 Å) bonds per nm², for the two new faces together.", "The slab is bare and stoichiometric. A learned potential (PET-OMat) chose its cut and starting positions, from which r²SCAN relaxed it. A reconstruction may have been missed, and no other thickness was tried.", "The values leave out spin–orbit coupling."], "caution": "Some of these results are doubtful; see the notes after them.", "values": {"surface_energy_J_per_m2": 1.35, "work_function_eV": 3.6, "tensile_surface_stress_averaged_over_directions_N_per_m": -0.3, "outer_atoms_move_out_from_slab_middle_A": {"Pt": -0.97}}, "structure": {"cell": {"a": 6.345}, "sites": [["Ca", "4a", 0.124, 0.124, 0.124], ["Pt", "4a", 0.8295, 0.8295, 0.8295], ["Si", "4a", 0.4172, 0.4172, 0.4172]], "relaxed_in": "r²SCAN", "starting_structure": "a calculated one from the Materials Project", "slab": {"atoms": 24, "thickness_A": 12.7, "surface_cell": {"a": 6.34, "b": 6.34, "gamma": 90.0}}}, "ground_state": {"method": "r²SCAN", "program": "dft", "energy_above_hull_meV_per_atom": 0, "magnetic_order": "none"}, "notes_on_the_results": {"notes": ["Relaxing moves Pt atoms by up to 1.1 Å, so the values are of a face that has rearranged, and may no longer end as it was cut.", "Another cut of this face gives 1.37 J/m².", "The remaining notes are on the crystal's structure and ground state.", "Only estimates put some other structures of this formula higher, so one may still be lower. They rest partly on a stored DFT result in the DFT code's r²SCAN+rVV10, shifted by a fit to the scale of the DFT code's r²SCAN, and partly on a structure that a learned potential relaxed, and DFT didn't."]}, "run_times": {"this_property": ["The learned potential PET-OMat, first guess at the structure, which DFT may not use (12 atoms): 10 s on 4 vCPUs (Intel Xeon).", "The learned potential PET-OMat, screening and relaxations of candidate slabs, 3 runs (at most 112 atoms): from 46 s (1 face) to 4.2 min (9 faces) on 16 vCPUs (Intel Xeon), summing to 6.3 min.", "r²SCAN relaxation in a fixed cell, 5 runs (cell with vacuum): from 47 s (24 atoms, 36 k-points, 5 steps) to 2.6 min (36 atoms, 30 k-points, 6 steps) on 16 vCPUs (AMD EPYC), summing to 8.5 min.", "r²SCAN single point, 8 runs: from 25 s (12 atoms, 891 k-points) to 2.4 min (36 atoms, 63 k-points, cell with vacuum) on 16 vCPUs (AMD EPYC), summing to 9.2 min.", "Together these used 6.4 vCPU-hours.", "These runs were for 5 cuts of its faces together."]}}